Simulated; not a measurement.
{"material": "amorphous SiO₂/largely crystalline HfO₂ with an oxide layer of 75% Ba and 25% Sr", "family": "dipole layers between amorphous silica and largely crystalline hafnia", "design": {"dopant": "Sr", "codopant": "Ba", "share": 75}, "added_cations_1e14_per_cm2": {"Ba": 5.44, "Sr": 1.81}, "method": "Learned potentials made this structure. NEP89 quenched the two films, and PET-MAD relaxed them, and then, with every mass set to 25 u, melted the middle of the stack at 5000 K, held it at 3200 K for 4.5 ps, cooled it to 1400 K in 9 ps and then to 100 K, and relaxed it. r²SCAN at 500 eV (PAW, Γ point, dipole correction) then relaxed it for up to 12 steps, towards 0.12 eV/Å. Atoms tagged 0 stayed where the potentials put them, and those tagged 2 moved as one body. The undoped stacks' and crystalline oxides' values were calculated beforehand in the DFT code, with the same PAW files. A threshold shift is the vacuum step of a blank, which is the same stack with a layer of HfO₂, less this stack's.", "check_against_measurements": "This method missed its check: for six elements, differences between mean shifts were 0.32 V off, where 0.25 was allowed and predicting no change gives 0.44. That supports a large change's direction, and not its size. The other quantities are unchecked. No measured shift was compared for Ba. Measured with Sr alone, in other stacks: the most negative of five caps of unknown dose (Kirsch et al., Applied Physics Letters, 2008), whose shifts were 0.25 to 0.6 V in size (Sivasubramani et al., VLSI Symposium 2007).", "limits": "There is no silicon channel, gate metal or fixed charge, and the layer was put at the interface by hand. The potentials have no explicit long-range electrostatics. PET-MAD's energies favour large dipoles more than r²SCAN's do, so it probably exaggerates differences between layers. The slab's free faces can set its gap. The melt's height is fixed by an assumed volume for each oxide, which the added thickness mostly repeats.", "note": "This is one small glass. Its step scatters from glass to glass by 0.6 to 1.2 V, depending on the layer, so only the mean of many is a prediction. A state's shares are as the DFT code divides it among the atoms, and another division would give other shares.", "zero_of_the_shifts": "The blank only adds HfO₂ to HfO₂, which should shift nothing, yet its vacuum step lies 0.26 ± 0.05 V from that of the stack with no layer, for an unknown cause. So the zero of these shifts is unsure by about that much, and those from the blank were mostly more negative than the measured ones.", "threshold_shift_of_all_cells_V": {"mean": -1.369, "standard_error": 0.078, "cells": 128, "mean_from_the_stack_with_no_layer": -1.104}, "r2SCAN": {"vacuum_step_hafnia_less_silica_eV": -0.742, "slab_gap_eV": 3.663, "highest_filled_state_shares": {"Si": 0.0, "O": 0.9, "Hf": 0.0, "Ba": 0.09, "Sr": 0.01}, "lowest_empty_state_shares": {"Si": 0.41, "O": 0.57, "Hf": 0.0, "Ba": 0.02, "Sr": 0.0}, "threshold_shift_V": -0.802, "largest_force_left_eV_per_angstrom": 0.08, "dopants": {"Ba": {"effective_coordination_number": 5.31, "oxygen_bond_angstrom": 2.714, "share_of_its_oxygens_on_Si": 0.65, "share_of_its_oxygens_on_Hf": 0.31}, "Sr": {"effective_coordination_number": 5.92, "oxygen_bond_angstrom": 2.569, "share_of_its_oxygens_on_Si": 0.67, "share_of_its_oxygens_on_Hf": 0.42}}, "Si_O_Si_bridges": 41, "oxygens_on_one_Si": 13, "O_O_bonds": 0}, "structure_from_the_learned_potentials": {"cell_angstrom": [10.5, 10.5, 30.0], "elements": "Si O Si Si Si O O O O Si O O Si O O O O O Si O O Si O O Si Si O Si O Si O O O O Si O O Si O Si O O O Si Si O Si Si Si O Si O O O Si O O O O O O O O Si O O O O O Si O O Hf O Hf O O O O O O Hf O O O Hf Hf O Hf O O Hf Hf Hf O O Hf O Hf O O Hf Hf Hf O Hf O O O Hf O O Hf Hf Hf O O O O O O Hf O O Hf O O O O O O O O O O Hf O O Hf Hf O O O O Ba Ba Ba O Ba O O O O O Sr O O Ba Sr Ba", "tags": "0000100111000100000111001101100111011011100001101100001110011011110010002212121222122121222221112111211221222211221221211221112222211111121111111111111111111111", "positions_angstrom": [[8.664, 9.329, 6.475], [10.185, 8.838, 6.414], [7.684, 6.596, 6.328], [7.259, 2.282, 8.754], [7.414, 7.222, 12.135], [2.057, 10.131, 6.396], [5.978, 1.662, 7.96], [3.92, 1.609, 14.187], [4.53, 3.932, 12.8], [2.71, 2.323, 9.345], [9.453, 3.037, 5.481], [3.985, 9.291, 7.871], [4.941, 5.082, 6.501], [10.077, 0.031, 9.651], [10.035, 4.465, 7.73], [1.264, 8.725, 8.46], [8.048, 9.364, 7.995], [1.68, 3.224, 8.527], [7.469, 8.053, 8.795], [6.283, 6.104, 12.639], [3.69, 6.446, 12.908], [0.566, 9.253, 12.783], [6.226, 5.941, 5.985], [8.746, 0.332, 5.865], [5.105, 4.348, 9.442], [3.498, 3.107, 13.79], [8.416, 2.32, 7.639], [9.183, 0.868, 10.71], [4.074, 3.135, 9.612], [5.539, 1.998, 6.414], [4.389, 0.881, 6.144], [7.071, 8.56, 13.026], [9.385, 7.94, 9.478], [8.046, 1.808, 10.044], [3.386, 0.126, 7.186], [2.172, 1.643, 10.695], [0.573, 4.921, 10.163], [2.026, 5.938, 6.349], [7.227, 7.585, 10.526], [4.792, 5.488, 12.294], [6.632, 3.716, 9.302], [6.88, 1.986, 5.492], [7.811, 8.13, 5.727], [4.512, 8.522, 9.173], [0.859, 4.606, 8.644], [10.184, 1.844, 11.581], [9.681, 1.082, 17.096], [1.22, 8.806, 6.838], [1.264, 1.68, 12.009], [4.919, 5.36, 10.655], [9.922, 4.499, 6.101], [8.8, 5.603, 5.706], [1.813, 5.718, 7.95], [5.887, 7.891, 8.654], [8.009, 9.928, 13.127], [1.89, 2.834, 12.964], [7.021, 8.618, 16.915], [4.932, 5.23, 8.105], [3.539, 5.602, 5.883], [0.701, 8.829, 11.204], [9.565, 9.42, 13.411], [0.9, 5.006, 5.585], [3.964, 8.592, 10.583], [0.094, 8.937, 9.668], [8.836, 6.59, 12.488], [8.212, 10.459, 11.605], [4.967, 3.49, 6.19], [1.839, 7.519, 6.096], [8.076, 1.14, 17.395], [8.409, 1.913, 6.068], [7.998, 6.759, 7.943], [3.024, 1.074, 8.429], [6.253, 5.244, 22.993], [7.365, 3.494, 22.702], [4.663, 10.443, 20.412], [10.086, 10.492, 22.505], [8.263, 10.108, 19.61], [7.696, 1.745, 24.516], [3.245, 6.681, 18.508], [4.887, 1.742, 24.468], [10.085, 3.487, 22.501], [3.589, 10.491, 24.092], [1.316, 0.272, 12.87], [2.117, 10.491, 22.7], [7.367, 10.496, 22.703], [2.109, 5.234, 19.214], [1.002, 1.741, 22.982], [6.001, 5.203, 20.845], [1.003, 8.741, 22.984], [2.445, 8.742, 24.514], [2.444, 1.744, 24.508], [8.841, 3.491, 24.089], [1.003, 5.24, 22.983], [9.898, 3.48, 20.404], [5.817, 0.113, 18.759], [5.884, 6.854, 18.81], [6.254, 8.746, 22.991], [3.509, 8.872, 20.029], [10.016, 6.874, 20.321], [8.596, 3.472, 18.819], [4.837, 10.494, 22.508], [4.505, 7.058, 20.276], [7.341, 5.255, 19.181], [8.84, 10.494, 24.091], [7.698, 5.242, 24.519], [2.016, 1.961, 18.976], [10.139, 1.742, 24.461], [4.888, 5.243, 24.467], [2.116, 6.991, 22.701], [6.251, 1.745, 22.992], [5.959, 8.711, 20.813], [4.12, 8.771, 15.782], [3.59, 6.99, 24.093], [3.587, 3.491, 24.092], [9.958, 0.129, 20.408], [10.084, 6.99, 22.501], [4.887, 8.741, 24.464], [0.327, 6.231, 18.536], [2.444, 5.241, 24.513], [0.337, 8.759, 20.673], [5.985, 1.75, 20.873], [8.843, 6.992, 24.092], [7.697, 8.748, 24.518], [0.82, 1.784, 20.827], [4.682, 3.509, 20.362], [6.098, 3.472, 18.91], [4.836, 6.992, 22.508], [10.139, 5.24, 24.458], [4.836, 3.492, 22.509], [2.116, 3.493, 22.696], [10.139, 8.737, 24.46], [2.626, 0.9, 17.509], [3.256, 3.607, 18.797], [0.033, 0.91, 18.579], [1.364, 8.286, 13.748], [7.331, 1.745, 19.215], [0.824, 5.236, 20.877], [7.365, 6.995, 22.708], [9.875, 4.546, 17.177], [6.991, 8.718, 18.843], [3.491, 1.603, 20.323], [8.727, 1.827, 20.707], [8.088, 5.46, 17.273], [0.72, 3.647, 18.744], [8.708, 5.269, 10.257], [5.043, 6.581, 16.239], [1.184, 5.642, 13.363], [3.493, 5.291, 20.702], [2.195, 8.867, 17.448], [7.363, 0.296, 14.248], [10.309, 10.379, 16.233], [8.783, 5.193, 20.636], [8.356, 7.324, 19.375], [10.493, 5.568, 15.698], [5.79, 0.156, 16.05], [10.139, 2.563, 16.496], [2.922, 4.016, 14.964], [9.144, 7.871, 15.627], [1.66, 1.52, 15.352], [3.894, 9.057, 13.193]]}, "structure_after_r2SCAN": {"cell_angstrom": [10.5, 10.5, 30.0], "elements": "Si O Si Si Si O O O O Si O O Si O O O O O Si O O Si O O Si Si O Si O Si O O O O Si O O Si O Si O O O Si Si O Si Si Si O Si O O O Si O O O O O O O O Si O O O O O Si O O Hf O Hf O O O O O O Hf O O O Hf Hf O Hf O O Hf Hf Hf O O Hf O Hf O O Hf Hf Hf O Hf O O O Hf O O Hf Hf Hf O O O O O O Hf O O Hf O O O O O O O O O O Hf O O Hf Hf O O O O Ba Ba Ba O Ba O O O O O Sr O O Ba Sr Ba", "tags": "0000100111000100000111001101100111011011100001101100001110011011110010002212121222122121222221112111211221222211221221211221112222211111121111111111111111111111", "positions_angstrom": [[8.664, 9.329, 6.475], [10.185, 8.838, 6.414], [7.684, 6.596, 6.328], [7.259, 2.282, 8.754], [7.52, 7.287, 12.104], [2.057, 10.131, 6.396], [5.978, 1.662, 7.96], [4.026, 1.626, 13.979], [4.628, 3.99, 12.707], [2.728, 2.334, 9.33], [9.453, 3.037, 5.481], [3.985, 9.291, 7.871], [4.941, 5.082, 6.501], [10.109, 0.054, 9.567], [10.035, 4.465, 7.73], [1.264, 8.725, 8.46], [8.048, 9.364, 7.995], [1.68, 3.224, 8.527], [7.469, 8.053, 8.795], [6.468, 6.08, 12.573], [3.904, 6.547, 12.946], [0.605, 9.306, 12.758], [6.226, 5.941, 5.985], [8.746, 0.332, 5.865], [5.118, 4.37, 9.447], [3.598, 3.14, 13.67], [8.416, 2.32, 7.639], [9.222, 0.87, 10.644], [4.072, 3.17, 9.633], [5.539, 1.998, 6.414], [4.389, 0.881, 6.144], [7.138, 8.596, 13.018], [9.411, 7.938, 9.464], [8.064, 1.829, 10.038], [3.386, 0.126, 7.186], [2.208, 1.616, 10.662], [0.578, 4.917, 10.167], [2.026, 5.938, 6.349], [7.256, 7.647, 10.509], [4.935, 5.554, 12.27], [6.633, 3.716, 9.298], [6.88, 1.986, 5.492], [7.811, 8.13, 5.727], [4.512, 8.522, 9.173], [0.859, 4.606, 8.644], [10.215, 1.843, 11.531], [9.776, 1.211, 16.823], [1.22, 8.806, 6.838], [1.297, 1.711, 11.963], [4.986, 5.434, 10.625], [9.922, 4.499, 6.101], [8.8, 5.603, 5.706], [1.813, 5.718, 7.95], [5.887, 7.891, 8.654], [8.055, 9.989, 13.043], [1.954, 2.886, 12.866], [7.121, 8.806, 16.62], [4.932, 5.23, 8.105], [3.539, 5.602, 5.883], [0.719, 8.877, 11.182], [9.608, 9.515, 13.37], [0.9, 5.006, 5.585], [3.937, 8.582, 10.572], [0.102, 8.954, 9.649], [8.971, 6.71, 12.413], [8.269, 10.392, 11.481], [4.967, 3.49, 6.19], [1.839, 7.519, 6.096], [8.179, 1.3, 17.107], [8.409, 1.913, 6.068], [7.998, 6.759, 7.943], [3.024, 1.074, 8.429], [6.398, 5.457, 22.676], [7.51, 3.707, 22.385], [4.791, 10.641, 20.104], [10.231, 10.704, 22.188], [8.406, 10.321, 19.317], [7.84, 1.958, 24.199], [3.45, 6.856, 18.194], [5.031, 1.954, 24.151], [10.23, 3.7, 22.184], [3.734, 10.704, 23.774], [1.37, 0.315, 12.832], [2.261, 10.703, 22.382], [7.511, 10.709, 22.386], [2.272, 5.442, 18.892], [1.146, 1.954, 22.665], [6.149, 5.418, 20.527], [1.148, 8.954, 22.667], [2.589, 8.955, 24.197], [2.589, 1.957, 24.19], [8.986, 3.704, 23.772], [1.148, 5.453, 22.666], [10.045, 3.683, 20.094], [5.957, 0.315, 18.466], [6.061, 7.048, 18.508], [6.399, 8.958, 22.674], [3.656, 9.057, 19.738], [10.182, 7.09, 19.984], [8.74, 3.643, 18.518], [4.982, 10.707, 22.191], [4.669, 7.244, 19.97], [7.492, 5.456, 18.852], [8.985, 10.706, 23.774], [7.842, 5.455, 24.202], [2.173, 2.168, 18.713], [10.283, 1.955, 24.144], [5.032, 5.456, 24.15], [2.26, 7.204, 22.384], [6.395, 1.957, 22.675], [6.108, 8.916, 20.495], [4.193, 9.009, 15.593], [3.734, 7.203, 23.776], [3.732, 3.704, 23.774], [10.096, 0.334, 20.108], [10.228, 7.203, 22.184], [5.032, 8.954, 24.147], [0.543, 6.512, 18.223], [2.589, 5.454, 24.196], [0.496, 8.974, 20.344], [6.132, 1.958, 20.561], [8.988, 7.204, 23.775], [7.842, 8.96, 24.201], [0.968, 1.998, 20.515], [4.832, 3.714, 20.054], [6.245, 3.677, 18.604], [4.981, 7.204, 22.191], [10.284, 5.452, 24.14], [4.981, 3.704, 22.192], [2.261, 3.706, 22.379], [10.284, 8.949, 24.143], [2.798, 1.031, 17.326], [3.406, 3.795, 18.506], [0.15, 1.148, 18.291], [1.411, 8.339, 13.715], [7.481, 1.93, 18.937], [0.971, 5.434, 20.55], [7.51, 7.208, 22.391], [10.006, 4.609, 16.853], [7.135, 8.923, 18.544], [3.636, 1.813, 20.061], [8.874, 2.032, 20.429], [8.256, 5.625, 16.95], [0.862, 3.862, 18.403], [8.704, 5.271, 10.263], [5.225, 6.83, 15.944], [1.326, 5.733, 13.112], [3.633, 5.497, 20.399], [2.276, 8.994, 17.253], [7.377, 0.479, 14.026], [10.421, 10.474, 16.03], [8.938, 5.412, 20.283], [8.552, 7.556, 18.996], [10.673, 5.616, 15.403], [5.847, 0.4, 15.854], [10.225, 2.666, 16.157], [3.038, 3.986, 14.884], [9.329, 7.908, 15.549], [1.788, 1.565, 15.198], [3.954, 9.278, 13.092]]}, "run_times": ["melt and quench of 2 cells with the learned potential PET-MAD, 64 runs (160 atoms): 3,698 to 8,943 s each on 4 vCPUs (AMD EPYC, Intel Xeon).", "r²SCAN relaxation, 128 runs (160 atoms): 133 to 767 s each on 16 vCPUs (AMD EPYC, Intel Xeon).", "HSE06 single point, 4 runs (160 atoms): 456 to 1,087 s each on 16 vCPUs (AMD EPYC, Intel Xeon)."]}